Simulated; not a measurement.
{"formula": "Ba2MgNbO6", "space_group": "Fm-3m", "property": "magnetocrystalline anisotropy and orbital moments", "method": {"name": "r²SCAN with spin–orbit coupling, by second variation with a local stand-in for r²SCAN's exchange–correlation kernel in the spins' response", "program": "dft", "known_error": "On 20 ferromagnetic metals in our tests, given their measured structures and orders, it had the measured easy direction for 15 and the anisotropy constant within a factor of two for 10, but another order can reverse its sign."}, "notes": ["These values belong to the calculated collinear order, which may well not be the real one, and another order would have others.", "The finest k-mesh has 343 points, with 85 empty bands and a smearing of 0.1 eV.", "By its cubic symmetry the crystal has no anisotropy of second order.", "The remaining notes are on the crystal's structure and ground state.", "r²SCAN can give a metal moments that are too large, or that the real one lacks, and can choose the wrong order."], "caution": "The crystal's structure or ground state is in some doubt; see the notes after the results.", "values": {"anisotropy_constant_MJ_per_m3": null}, "structure": {"cell": {"a": 8.198}, "sites": [["Ba", "8c", 0.25, 0.25, 0.25], ["Mg", "4a", 0, 0, 0], ["Nb", "4b", 0.5, 0.5, 0.5], ["O", "24e", 0.257, 0, 0]], "relaxed_in": "r²SCAN", "starting_structure": "a calculated one from the Alexandria database"}, "ground_state": {"method": "r²SCAN", "program": "dft", "energy_above_hull_meV_per_atom": 81, "magnetic_order": "ferromagnetic"}, "notes_on_the_results": {"notes": ["None of the figures below is given as a value, since it is an oxide or a halide that comes out as a metal, which is often false and then spoils the anisotropy.", "Spin–orbit coupling is added to the collinear state by second variation. In r²SCAN the spin moments within atomic spheres are Nb −0.04, O 0.17 μB. The net spin moment gives μ₀M = 0.08 T.", "Orbital moments within atomic spheres, in second variation, with the spins along a, and positive where parallel to the atom's spin: O 0.003 μB.", "The remaining notes are on the crystal's structure and ground state.", "The crystal's carriers and moments are those of holes in its anions' p bands. A functional without exact exchange spreads such holes too far, and so can a hybrid on the same symmetric structure. A real crystal would probably trap them, on single anions or in bonds between two, and not be a magnetic metal."]}, "run_times": {"this_property": ["r²SCAN single point with force-theorem magnetic anisotropy (10 atoms, 7×7×7 k-mesh, spin-polarised): 25 s on 4 vCPUs (AMD EPYC)."]}}